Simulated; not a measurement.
{"formula": "Ag2PbSiS4", "space_group": "I222", "property": "refractive index and optical absorption", "method": {"name": "r²SCAN with spin–orbit coupling, by independent particles, with the shift that would give HSE06's gap without the coupling, and without excitons, local fields or phonons", "program": "dft", "known_error": "In our tests it missed 15 measured gaps of compounds of Tl, Pb or Bi by 0.4 eV on average, mostly too low, and eight refractive indices were 4% too high."}, "notes": ["Each transition is smeared by 0.1 eV, which limits how well an onset is placed.", "The remaining notes are on the crystal's structure and ground state.", "The ground state's two gaps alone don't show whether spin–orbit coupling has inverted the bands.", "r²SCAN puts Cu's and Ag's filled d levels too high, so such a compound's gap is typically 0.6 to 1.1 eV too narrow, and can close.", "With spin–orbit coupling a gap in r²SCAN is usually too narrow, unless the bands are inverted, so it needn't be nearer the real one than the gap without."], "caution": "Some of these results are doubtful; see the notes after them.", "values": {"refractive_index_at_long_wavelengths": 2.83, "electronic_permittivity": 8.01, "refractive_index_at_589_nm": 3.04, "refractive_index_at_589_nm_by_polarisation": {"along a": 3.04, "along b": 3.0, "along c": 3.08}, "birefringence_at_long_wavelengths": 0.089, "birefringence_at_589_nm": 0.084, "abbe_number": null, "onset_of_direct_absorption_at_1_per_μm_eV": 0.83, "onset_above_band_gap_eV": 0.22, "onset_of_direct_absorption_at_10_per_μm_eV": 2.58, "direct_absorption_at_589_nm_per_μm": 3.9, "efficiency_of_an_ideal_solar_cell_0.5_μm_thick_by_direct_absorption_percent": 13.8}, "structure": {"cell": {"a": 6.786, "b": 6.902, "c": 7.484}, "sites": [["Ag", "4i", 0, 0, 0.2983], ["Pb", "2b", 0.5, 0, 0], ["Si", "2d", 0, 0.5, 0], ["S", "8k", 0.1814, 0.3196, 0.8371]], "relaxed_in": "r²SCAN", "starting_structure": "a calculated one, made by putting other elements into a structure from the Materials Project or the Crystallography Open Database and relaxing it with the learned potential PET-OMat"}, "ground_state": {"method": "r²SCAN", "program": "dft", "energy_above_hull_meV_per_atom": 11, "magnetic_order": "none"}, "notes_on_the_results": {"notes": ["Every transition is moved up by 0.52 eV, which without the coupling would make the least direct gap 1.68 eV, as in HSE06. The coupling narrows r²SCAN's least direct gap by 0.90 eV, to 0.26 eV, which the shift makes 0.78 eV. It narrows r²SCAN's band gap by 0.74 eV, and the same change turns the 1.35 eV in HSE06 into 0.61 eV.", "The absorption at 589 nm is rough: near that height above the edge, a sum on this k-mesh without the coupling is up to 40% off the converged absorption. The absorption that is given below without the coupling is the converged one.", "Some polarisation reaches 1 per μm at 0.78 eV, and at 0.99 eV all of them do, a spread of 0.21 eV. By axis, it is first reached at 0.78 eV along a, 0.79 eV along b and 0.99 eV along c. In between, the strongest absorption falls back to 1.4 per μm, at 0.99 eV.", "Up to 8 eV, the mean ε₂, smoothed by 0.1 eV, has peaks of 0.66 at 0.9 eV, 7.9 at 3.7 eV and 10 at 5.8 eV.", "Light of 589 nm lies above the direct gap, so the index there is the real part of a complex one, which we haven't tested and which can change fast with the wavelength. The mean index rises by 0.2088 from 656 to 486 nm, for an Abbe number of 9.8, which doesn't count, since the crystal absorbs at or near those wavelengths.", "Sunlight (AM1.5G) offers 61.9 mA/cm² above the band gap of 0.61 eV, of which a film 500 nm thick on a mirror, with no reflection at its front, absorbs 45.1 by direct transitions. With only the radiative loss of a perfect absorber with that gap, a film's efficiency would be 13.8%. That is as uncertain as the absorption near the edge.", "Without the coupling, by the same functional and shift, absorption would reach 1 per μm at 1.79 eV, which is 0.44 eV above its band gap of 1.35 eV; the spread between polarisations would be 0.22 eV; at 589 nm the absorption would be 2.6 per μm and the index 2.99; a film's efficiency would be 19.1%.", "The shift exceeds the unshifted direct gap with the coupling, so the strength of the absorption near the edge is uncertain. The coupling could be strong enough here to have inverted the bands, which this crystal's symmetry wouldn't show. If it has, this isn't an ordinary insulator's spectrum.", "The remaining notes are on the crystal's structure and ground state.", "Another structure of this formula, one from OQMD in space group Ama2, lies 9 meV per atom below the crystal."]}, "run_times": {"this_property": ["r²SCAN single point (8 atoms, 6×6×6 k-mesh): 11 s on 4 vCPUs (Intel Xeon).", "HSE06 single point with band energies (8 atoms, 96 k-points, bands at 4 k-points): 24 s on 16 vCPUs (Intel Xeon).", "HSE06 single point (8 atoms, 96 k-points): 17 s on 16 vCPUs (Intel Xeon).", "r²SCAN+SOC single point with band energies (8 atoms, 96 k-points, with a search for the band edges over many further k-points): 24 s on 16 vCPUs (Intel Xeon).", "r²SCAN+SOC ground state and band symmetries (8 atoms, 4×4×4 k-mesh): 38 s on 16 vCPUs (Intel Xeon).", "r²SCAN+SOC single point with independent-particle optics (8 atoms, 6×6×6 k-mesh, 18×18×18 k-mesh for the optics, 148 bands): 13 min on 16 vCPUs (Intel Xeon).", "r²SCAN single point with independent-particle optics (8 atoms, 6×6×6 k-mesh, 18×18×18 k-mesh for the optics, 74 bands): 39 s on 16 vCPUs (AMD EPYC).", "r²SCAN single point with independent-particle optics (8 atoms, 192 k-points, 48-point k-mesh for the optics, 74 bands, k·p interpolation between the k-points): 35 s on 4 vCPUs (Intel Xeon).", "Together these used 4.2 vCPU-hours."]}}